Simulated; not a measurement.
{"formula": "C5H5N2NaO4", "space_group": "P-1", "property": "refractive index and optical absorption", "method": {"name": "r²SCAN+rVV10 by independent particles, moved to HSE06's gap, without excitons, local fields, phonons or spin–orbit coupling", "program": "dft", "known_error": "In our tests on 54 crystals with direct gaps over 1.2 eV, it missed the refractive index measured below the gap by 3% on average, while Abbe numbers were about a quarter too high, and absorption near the edge was often only half the measured."}, "notes": ["Local fields would lower the index and the absorption most for light polarised perpendicular to its layers. In our tests on four layered semiconductors, that index less the one within the layers was 0.2 to 0.6 too high, so a large birefringence may be half the real one, and a small one many times too small or of the wrong sign.", "The onsets share the error of HSE06's gap. In our tests on 150 semiconductors to which it gave 1 to 4 eV, HSE06 missed the measured gap by 0.3 eV on average, and was up to about 1 eV too narrow in ionic ones.", "Coordinates of k are in the reciprocal axes of the conventional cell.", "The remaining notes are on the crystal's structure and ground state.", "The gap in r²SCAN+rVV10 is typically 20 to 30% too narrow, by our tests."], "structure": {"cell": {"a": 3.508, "b": 10.077, "c": 10.629, "alpha": 108.53, "beta": 99.58, "gamma": 94.17}, "sites": [["Na", "2i", 0.2467, 0.1107, 0.4249], ["C", "2i", 0.3902, 0.2204, 0.163], ["C", "2i", 0.4081, 0.1719, 0.8702], ["C", "2i", 0.4338, 0.7071, 0.0247], ["C", "2i", 0.4417, 0.6819, 0.8878], ["C", "2i", 0.4395, 0.1669, 0.7379], ["O", "2i", 0.0896, 0.4627, 0.8227], ["O", "2i", 0.1829, 0.719, 0.513], ["O", "2i", 0.2752, 0.5356, 0.6678], ["O", "2i", 0.306, 0.0643, 0.6321], ["N", "2i", 0.2532, 0.1399, 0.2055], ["N", "2i", 0.2606, 0.5548, 0.7899], ["H", "2i", 0.0461, 0.6417, 0.4327], ["H", "2i", 0.2403, 0.6709, 0.5789], ["H", "2i", 0.2589, 0.0812, 0.8843], ["H", "2i", 0.2863, 0.6208, 0.0464], ["H", "2i", 0.4054, 0.738, 0.2703]], "relaxed_in": "r²SCAN+rVV10", "starting_structure": "a measured one from the Crystallography Open Database"}, "values": {"refractive_index_at_long_wavelengths": 1.88, "electronic_permittivity": 3.66, "refractive_index_at_589_nm": 2.05, "refractive_index_at_589_nm_by_polarisation": {"at 27° from a": 1.47, "at 38° from b": 1.96, "at 41° from c": 2.73}, "birefringence_at_long_wavelengths": 0.856, "birefringence_at_589_nm": 1.262, "abbe_number": 5.0, "onset_of_direct_absorption_at_1_per_μm_eV": 3.09, "onset_above_band_gap_eV": 0.52, "onset_of_direct_absorption_at_10_per_μm_eV": 3.09, "direct_absorption_at_589_nm_per_μm": 0, "efficiency_of_an_ideal_solar_cell_0.5_μm_thick_by_direct_absorption_percent": 2.2}, "ground_state": {"method": "r²SCAN+rVV10", "program": "dft", "energy_above_hull_meV_per_atom": 417, "magnetic_order": "none"}, "notes_on_the_results": {"notes": ["Every transition is moved up by 0.69 eV, which makes the least direct gap 3.09 eV, as in HSE06. The band gap in HSE06 is 2.58 eV, and without phonons nothing is absorbed between the two.", "The transition across r²SCAN+rVV10's least direct gap, at a point near k = (−0.34, 0.12, 0.11), is allowed: its Kane energy 2|p|²/m is 1.29 eV, as a mean over polarisations. That is summed over the 2 transitions within about 0.03 eV of the lowest.", "The polarisations' onsets lie close together: their spread, from where one reaches 1 per μm to where all do, is 0.07 eV.", "Up to 10 eV, the mean ε₂, smoothed, has 5 peaks, of which the lowest in energy and the most prominent are 12 at 3.2 eV, 1.9 at 4.6 eV, 2.3 at 6.6 eV and 3.7 at 8.9 eV.", "The mean indices, the absorption, its onsets and the efficiency are from n and k averaged over the three principal polarisations, whose permittivities are the eigenvalues of the complex tensor. The electronic permittivity is the mean of those eigenvalues in the static limit, and so needn't be the mean index squared.", "Sunlight (AM1.5G) offers 5.3 mA/cm² above the band gap of 2.58 eV, of which a film 500 nm thick on a mirror, with no reflection at its front, absorbs 1.1 by direct transitions. With only the radiative loss of a perfect absorber with that gap, a film's efficiency would be 2.2%. With so indirect a gap a real film also absorbs with a phonon's help, as silicon does, and could be far more efficient.", "At photon energies where a polarisation has a negative ε₁ and an ε₂ under 0.05, it reflects light and hardly absorbs it, so its k counts as zero in the absorption, the onsets and the efficiency. That holds for a uniform film, and for these smeared lines, which have no far tails. Lines with tails could absorb much of that light, and so could a film of very fine grains, unless all three ε₁ are negative. Counting that k would raise the efficiency from 2.2 to 2.8%."]}, "run_times": {"this_property": ["HSE06 single point with band energies (34 atoms, 36 k-points, bands at 7 k-points): 42 s on 16 vCPUs (AMD EPYC).", "r²SCAN+rVV10 single point with independent-particle optics, 2 runs (34 atoms, 60 k-points): 20 s (1 k-point for the optics, 45 empty bands) and 3.5 min (84 empty bands) on 16 vCPUs (AMD EPYC).", "Together these used 72 vCPU-minutes."]}}